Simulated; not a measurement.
{"formula": "Ba3LaAg4", "space_group": "P4/mmm", "property": "orbital make-up of the electronic states", "method": {"name": "r²SCAN, with Löwdin's projections of the states", "program": "our DFT code", "known_error": "In our tests on 61 crystals, our DFT code and VASP agreed within 0.05 eV on a centre and 1 point on a share nine times in ten, but another choice of orbitals often changes a share by 10 to 60% of itself, and typically moves a centre by 0.1 eV, or by 0.3 for an early metal's d and 0.7 for a metal's p."}, "notes": ["Our DFT code projects the states on free atoms' orbitals, made orthogonal by Löwdin's method, and our own script averages over energy, so counts and shares are approximate.", "A shell's centre is the mean energy of the middle 80% of its filled states, over all its element's atoms, and its marks are the means around their 10% and 90% points. Its count includes its share of the bonds, so a formally empty shell has one too.", "Energies are from the Fermi level, and states are counted down to −12 eV, or −17 for Ba 5p and La 5d. A shell may have gaps between its marks, so its centre is a mean and needn't be a level. Weight in a distant band can pull a mark far out, and the centre too.", "Densities of states are of both spins, and are converged to about 5%, except beside narrow peaks and in dips. Those at the Fermi level are averaged over about 0.1 eV, so beside a steep edge they take in its tail.", "The rest of the states lies in shells that aren't named, such as most elements' outer s, or in no orbital, as between the atoms. Most metals' empty p shells aren't projected on, so their neighbours' counts and shares take in part of that weight.", "The empty d shell of Ba is projected on for the shares, and not for the counts.", "The d shells of Ba and La are wide enough to take in part of the neighbours' states, so their weight in the filled states and at the Fermi level can be too high.", "The f shell of La is empty in the free atom, so its count is mixed in from other states, and its weight in the filled states and at the Fermi level depends much on the projection.", "These states are calculated without spin–orbit coupling, which would split Ba 5p."], "values": {"filled_shells": {"Ba 5p": {"electrons_per_atom": 6.0, "centre_eV": -14.4, "lower_mark_eV": -14.7, "upper_mark_eV": -14.1}, "La 5d": {"electrons_per_atom": 2.4, "centre_eV": -1.73, "lower_mark_eV": -5.1, "upper_mark_eV": -0.2}, "La 4f": {"electrons_per_atom": 0.1, "centre_eV": -1.75, "lower_mark_eV": -5.1, "upper_mark_eV": -0.1}, "Ag 4d": {"electrons_per_atom": 9.9, "centre_eV": -4.96, "lower_mark_eV": -5.2, "upper_mark_eV": -4.7}}, "states_at_the_fermi_level_per_eV_per_atom": 0.96, "mean_states_per_eV_per_atom_in_ranges_from_the_fermi_level": {"−1.5 to 0 eV": 0.42, "−0.3 to 0 eV": 0.79, "0 to 0.3 eV": 0.98, "0 to 1.5 eV": 1.01}, "shares_at_the_fermi_level_percent": {"Ba 5d": 50, "La 5d": 16, "Ag 4d": 3, "La 4f": 2, "the rest": 29}, "states_at_the_fermi_level_per_eV_per_atom_of_its_element": {"Ba 5d": 1.27, "La 5d": 1.26, "La 4f": 0.15, "Ag 4d": 0.05}}, "structure": {"cell": {"a": 4.008, "c": 16.073}, "sites": [["Ba", "1a", 0, 0, 0], ["Ba", "2g", 0, 0, 0.2568], ["La", "1b", 0, 0, 0.5], ["Ag", "2h", 0.5, 0.5, 0.1265], ["Ag", "2h", 0.5, 0.5, 0.4013]], "relaxed_in": "r²SCAN", "starting_structure": "a calculated one from the Alexandria database"}, "ground_state": {"method": "r²SCAN", "program": "our DFT code", "energy_above_hull_meV_per_atom": 35, "magnetic_order": "none"}, "notes_on_the_results": {"notes": ["Within 1.5 eV of the Fermi level the density of states, per eV and atom and averaged over about 0.1 eV, is highest (1.42) at the upper end of that range. Within 1.5 eV of the Fermi level it is lowest (0.071) at the lower end of that range."]}, "run_times": {"this_property": ["Our DFT code, r²SCAN single point with density of states, 2 runs (8 atoms, 243 k-points, 1,024-point k-mesh for the density of states): 15 to 18 s each on 16 vCPUs (AMD EPYC).", "Of these, the runs added for the analysis of the shells (methods run: r²SCAN) used 4.0 vCPU-minutes.", "Of these, the runs added for the analysis of the Fermi level (methods run: r²SCAN) used 4.8 vCPU-minutes.", "A calculation may also rest on runs that weren't added for it."]}}